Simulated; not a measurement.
{"formula": "TlSbS2", "space_group": "P-1", "property": "the gap in a hybrid made for molecules, with unscreened exchange at long range", "method": {"name": "a long-range corrected hybrid, starting from the crystal as relaxed in r²SCAN+rVV10", "program": "dft", "settings": {"hybrid": "LC-wPBE"}, "run_in": "LC-ωPBE", "as_run": ["The DFT code calculated the crystal as relaxed in r²SCAN+rVV10, with no atom moved, in LC-ωPBE, which has no exact exchange at short range and 100% at long range, on PBE."], "in_general": "CAM-B3LYP (Yanai et al., 2004) and LC-ωPBE (Vydrov and Scuseria, 2006) lack a crystal's screening. Spin–orbit coupling and zero-point motion are left out. Allowing for those, in our tests CAM-B3LYP's gaps were 1 to 3 eV too wide in semiconductors and main-group oxides, and LC-ωPBE's 4 to 5, reaching 5 and 7 with partly filled d shells. CAM-B3LYP was within about 1 eV in alkali halides and alkaline-earth fluorides. The DFT code gives the levels and the moments. Our own scripts find the band edges, taking levels between the k-mesh's points from a like hybrid of shorter range.", "caveats": ["Spin–orbit coupling, which is left out, may narrow this gap. In our tests on 202 insulators with thallium, pooled over methods from PBE and r²SCAN to hybrids and G₀W₀, it took 0.15 eV off the gap in the median, and up to 1.0."]}, "notes": ["The DFT code calculated the crystal as relaxed in r²SCAN+rVV10, with no atom moved, in LC-ωPBE, which has no exact exchange at short range and 100% at long range, on PBE."], "structure": {"cell": {"a": 6.148, "b": 6.319, "c": 11.78, "alpha": 101.37, "beta": 97.6, "gamma": 104.03}, "sites": [["Tl", "2i", 0.0606, 0.3087, 0.1613], ["Tl", "2i", 0.3987, 0.7169, 0.5841], ["Sb", "2i", 0.095, 0.2168, 0.6556], ["Sb", "2i", 0.468, 0.7854, 0.0939], ["S", "2i", 0.0877, 0.1824, 0.4058], ["S", "2i", 0.1271, 0.2134, 0.8803], ["S", "2i", 0.4863, 0.8125, 0.8613], ["S", "2i", 0.499, 0.7795, 0.3251]], "relaxed_in": "r²SCAN+rVV10", "starting_structure": "a measured one from the Crystallography Open Database"}, "values": {"band_gap_by_LC-ωPBE_in_eV": 6.08}, "notes_on_the_results": {"notes": ["Band gap (LC-ωPBE): 6.08 eV, indirect, from a point near k = (−0.43, 0.15, 0.15) to a point near k = (−0.44, 0.13, 0.18). At their nearest, the two edges' k-points lie 0.02 Å⁻¹ apart. The least direct gap is 6.09 eV, at a point near k = (−0.44, 0.13, 0.18). Spin–orbit coupling, which is left out, may narrow this gap. In our tests on 202 insulators with thallium, pooled over methods from PBE and r²SCAN to hybrids and G₀W₀, it took 0.15 eV off the gap in the median, and up to 1.0. r²SCAN+rVV10's own gap is 1.50 eV, and its least direct gap is 1.52 eV. Here k is in the reciprocal axes of the conventional cell."]}, "run_times": {"this_calculation": ["LC-ωPBE single point (16 atoms, 50 k-points): 5.7 min on 32 vCPUs (AMD EPYC).", "The DFT code, double-range-separated hybrid single point with band energies (16 atoms, 50 k-points, bands at 11 k-points): 17 min on 32 vCPUs (AMD EPYC).", "Together these used 12 vCPU-hours."]}}